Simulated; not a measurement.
{"formula": "ScPt2Al4", "space_group": "Pnma", "property": "optical response and colour of a metal", "method": {"name": "r²SCAN", "program": "dft", "known_error": "In our tests on 21 metals, its reflectance near 633 nm missed the measured one by 4 percentage points in the median, but by 19 to 28 in copper, TiN and AuAl₂, and in an earlier test by 38 in VN."}, "notes": ["The spectrum is that of independent particles, without local fields or spin–orbit coupling. The free electrons' damping isn't calculated, but taken as 0.1 eV. The transitions between bands are smeared by 0.1 eV, and their lifetimes, which would smooth peaks and dips, are left out.", "A reflectance is a flat surface's at normal incidence, and the colour is that of its mirror reflection in daylight. They and ε are means over polarisations. The film is free-standing and has that mean ε, and the sunlight is AM1.5G. The sphere is far smaller than the wavelength, and a value for a range is a mean over photon energy.", "The lowest plasmon is taken as the first energy at which ε₁ rises through zero with an ε₂ under 2, or under 5 if that zero is sharp. The strongest peak of energy loss can lie far higher. Over 8 eV ε₁ often grazes zero, so the plasmon can be many eV wide, and another zero could have counted. Its energy hasn't been tested against measurement."], "values": {"unscreened_plasma_energy_of_free_electrons_eV": 4.11, "least_unscreened_plasma_energy_over_polarisations_eV": 2.1, "polarisation_of_plasmon_and_onset": "along b", "lowest_plasmon_eV": 17.73, "interband_onset_eV": null, "reflectance_percent": {"450 nm": 49, "550 nm": 51, "633 nm": 54, "650 nm": 55}, "permittivity_at_633_nm": {"ε1": -2.6, "ε2": 17}, "interband_ε2": {"0.5 eV": 67, "0.75 eV": 46, "1 eV": 35, "1.25 eV": 25, "1.5 eV": 19, "2 eV": 16, "3 eV": 12, "5 eV": 7.3}, "plasmonic_quality_−ε1/ε2_at_633_nm": 0.15, "colour_CIELAB": {"L*": 77, "a*": 2, "b*": 2, "C*": 3}, "sunlight_absorbed_by_an_opaque_piece_percent": 40, "daylight_through_a_10_nm_film_percent": 28, "width_of_hyperbolic_range_eV": 0.0, "absorption_of_a_small_sphere_in_water_um2_per_um3": {"400 to 700 nm": 18, "700 to 1350 nm": 5.8}, "mean_interband_ε2_from_800_to_2500_nm": 36}, "structure": {"cell": {"a": 16.756, "b": 4.171, "c": 6.669}, "sites": [["Sc", "4c", 0.1419, 0.25, 0.0249], ["Pt", "4c", 0.2162, 0.25, 0.5451], ["Pt", "4c", 0.4614, 0.25, 0.746], ["Al", "4c", 0.0671, 0.25, 0.4815], ["Al", "4c", 0.3063, 0.25, 0.2464], ["Al", "4c", 0.3145, 0.25, 0.8365], ["Al", "4c", 0.4659, 0.25, 0.3634]], "relaxed_in": "r²SCAN", "starting_structure": "a calculated one from the Alexandria database"}, "ground_state": {"method": "r²SCAN", "program": "dft", "energy_above_hull_meV_per_atom": 40, "magnetic_order": "none"}, "notes_on_the_results": {"notes": ["The free electrons' plasma energy is 4.11 eV (2.1 along a, 6.0 along b and 3.2 along c). The plasmon is given for light polarised along b, where the crystal conducts best. That polarisation's ε₁ first rises through zero at 2.44 eV, but with an ε₂ of 13 that is too damped to count as a plasmon. The lowest zero that is sharp, or has little loss, is the plasmon at 17.73 eV.", "For light polarised along b, the ε₂ of the transitions between bands is already over 1 at 0.3 eV, the lowest energy that is looked at, so no onset is given. A clear window, in which it stays under 1 just above the plasmon, is looked for only where the plasmon lies under 5 eV.", "At 633 nm, by axis, ε is 0.35 + 18i along a, −3.0 + 12i along b and −5.1 + 20i along c. Depending on the polarisation, it reflects 52% along a, 51% along b and 59% along c, a contrast of 8 points.", "The absorption of a small sphere of it in water has no strong, clear peak between 0.5 and 5 eV, but rises to 68 μm² per μm³ by 5 eV. The sphere's plasmon needs ε₁ near −3.5 and a small ε₂.", "From 2.90 eV to 3.87 eV, ε₁ is negative for one polarisation and positive for another, and that is the widest of several such stretches. But to count as hyperbolic it has to be larger in size than ε₂ in both, and no such range is 0.05 eV wide. Within that stretch it comes nearest at 3.56 eV, where ε is 0.04 + 12i along a, 2.1 + 11i along b and −4.1 + 12i along c."]}, "run_times": {"this_property": ["r²SCAN single point with independent-particle optics (28 atoms, 140 k-points, 70-point k-mesh for the optics, 322 bands, k·p interpolation between the k-points): 1.9 min on 16 vCPUs (AMD EPYC)."]}}